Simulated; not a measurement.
{"formula": "BaInAlTe4", "space_group": "P4/nbm", "property": "effective masses", "method": {"name": "r²SCAN+rVV10 without spin–orbit coupling or phonons, as the bare bands' conductivity masses, averaged over each edge's carriers at 300 K", "program": "The DFT code and BoltzTraP2 26.3.1", "known_error": "In our tests against HSE06 with spin–orbit coupling, r²SCAN's mean masses were 8% off for the electrons of 12 semiconductors and 13% off for the holes of nine, which were mostly too light."}, "notes": ["A carrier's mass is the harmonic mean over directions.", "The distance to the next band is the least at one k-point, among the states within 0.1 eV of the edge.", "Spin–orbit coupling on its heavy atoms can change the masses markedly.", "Coordinates of k are in the reciprocal axes of the conventional cell.", "The remaining notes are on the crystal's structure and ground state.", "The gap in r²SCAN+rVV10 is typically 20 to 30% too narrow, by our tests.", "With spin–orbit coupling a gap in r²SCAN+rVV10 is usually too narrow, so it needn't be nearer the real one than the gap without."], "structure": {"origin_choice": 2, "cell": {"a": 8.606, "c": 7.01}, "sites": [["Ba", "2a", 0.25, 0.25, 0], ["In", "2d", 0.75, 0.25, 0.5], ["Al", "2c", 0.75, 0.25, 0], ["Te", "8m", 0.0786, 0.9214, 0.2345]], "relaxed_in": "r²SCAN+rVV10", "starting_structure": "a calculated one, made by putting other elements into a structure from the Materials Project or the Crystallography Open Database and relaxing it with the learned potential PET-OMat"}, "values": {"electron_mass_mₑ": 0.26, "electron_masses_by_direction_mₑ": {"in the ab plane": 0.35, "along c": 0.17}, "electron_density_of_states_mass_mₑ": 0.27, "effective_density_of_conduction_states_at_300_K_per_cm3": 3.6e+18, "conduction_bottom_at": "Z", "distance_to_the_next_conduction_band_eV": 1.32, "hole_mass_mₑ": 0.91, "hole_masses_by_direction_mₑ": {"in the ab plane": 0.83, "along c": 1.1}, "hole_density_of_states_mass_mₑ": 2.9, "effective_density_of_valence_states_at_300_K_per_cm3": 1.2e+20, "valence_top_at": "near k = (0.11, 0.11, 0)", "distance_to_the_next_valence_band_eV": 0.0}, "ground_state": {"method": "r²SCAN+rVV10", "program": "dft", "energy_above_hull_meV_per_atom": 3, "magnetic_order": "none"}, "run_times": {"this_property": ["r²SCAN+rVV10 single point with band energies, 2 runs (14 atoms, 16 k-points): 9 s (bands at 1 k-point) and 19 s (bands at 18 k-points) on 4 vCPUs (AMD EPYC).", "r²SCAN+rVV10 single point with band energies, 5 runs (14 atoms, 16 k-points): from 20 s (bands at 102 k-points) to 51 s (bands at 242 k-points) on 16 vCPUs, summing to 2.7 min.", "BoltzTraP2, band interpolation and Boltzmann transport (14 atoms, 5 bands, 578 irreducible k-points): 8 s on 4 vCPUs (AMD EPYC).", "Together these used 45 vCPU-minutes."]}}